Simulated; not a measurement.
{"formula": "FeNbTe3", "space_group": "P2_1/m", "property": "infrared spectrum", "method": {"name": "PBEsol+U (U = 3.5 eV on Fe and 3.5 eV on Nb), from the harmonic vibrations at Γ and the Born charges", "program": "dft", "known_error": "In our tests of r²SCAN on 200 measured infrared and Raman lines of 41 crystals, half of the frequencies were within 1.6% and nine in ten within 7%, soft ones worst, but no intensity was compared with a measurement; none of those tests was on a magnet or was in PBEsol+U."}, "notes": ["By symmetry, the optical modes are 10Ag + 5Bg, seen in Raman spectra alone; and 4Au + 8Bu, seen in infrared spectra alone.", "Only a few kinds of bond are examined in naming a mode's motion, so it may also stretch others.", "The lines are at their harmonic, transverse frequencies. Stability away from Γ wasn't calculated. Intensities are areas, averaged over directions and for a mole of the formula as it's written. A relative one has the largest as 100, and is null where symmetry forbids the line. Brackets give the direction of the field that is absorbed. Only the main shares of the kinetic energy are given.", "The values leave out spin–orbit coupling.", "The remaining notes are on the crystal's structure and ground state.", "r²SCAN's large moments can open a gap in a chalcogenide or pnictide of Fe, Co or Ni that is really a metal, as FeSe is, though a real gap may also be over twice as wide.", "r²SCAN+rVV10 can choose the wrong magnetic order, or give one to a crystal that really has none."], "structure": {"cell": {"a": 7.615, "b": 3.689, "c": 10.475, "beta": 114.43}, "sites": [["Fe", "2e", 0.0354, 0.25, 0.4036], ["Nb", "2e", 0.9625, 0.25, 0.8028], ["Te", "2e", 0.2291, 0.25, 0.6777], ["Te", "2e", 0.3239, 0.25, 0.3401], ["Te", "2e", 0.7813, 0.25, 0.9977]], "relaxed_in": "r²SCAN+rVV10", "starting_structure": "a calculated one, made by putting other elements into a structure from the Materials Project or the Crystallography Open Database and relaxing it with the learned potential PET-OMat"}, "values": {"infrared_active_lines": 12, "strongest_line_cm-1": null}, "ground_state": {"method": "r²SCAN+rVV10", "program": "dft", "energy_above_hull_meV_per_atom": 6, "magnetic_order": "antiferromagnetic"}, "notes_on_the_results": {"notes": ["In r²SCAN+rVV10 the gap is under 0.3 eV, so the crystal was relaxed again in PBEsol+U, with a U of 3.5 eV on Fe and 3.5 eV on Nb. These results are for that crystal, and the structure that is given is the one from which it began. The new cell is 0.4% larger, and its gap on the k-mesh is 0.26 eV. In PBEsol+U the gap is only 0.21 eV, under the 0.3 eV that we ask of an infrared spectrum. So the spectrum's numbers are only as calculated, and none but the number of lines counts as a value.", "The Born charges, as means over directions and each element's atoms, are 0.28 for Fe, −0.04 for Nb and −0.08 for Te. A line's dipole needn't follow from the mean Born charges, since their principal values run from −0.85 to 1.91 for Fe, from −0.65 to 0.68 for Nb and from −1.84 to 1.19 for Te."]}, "run_times": {"this_property": ["r²SCAN+U+rVV10 single point, 8 runs (10 atoms, spin-polarised): from 24 s (18 k-points, light settings) to 73 s (36 k-points) on 4 vCPUs (Intel Xeon), summing to 4.9 min.", "r²SCAN+U+rVV10 single point (10 atoms, 144 k-points, spin-polarised): 13 s on 16 vCPUs (AMD EPYC).", "r²SCAN+U+rVV10 search for the lowest filling of the orbitals, 2 runs (10 atoms, 12 k-points, spin-polarised, light settings): 48 s to 2.4 min each on 4 vCPUs (Intel Xeon).", "r²SCAN+U+rVV10 relaxation, 3 runs (10 atoms, spin-polarised): from 19 s (140 k-points, 3 steps) to 93 s (330 k-points, 4 steps) on 16 vCPUs, summing to 2.6 min.", "PBEsol+U single point, 17 runs (10 atoms, spin-polarised): from 10 s (18 k-points, light settings) to 1.7 min (144 k-points) on 4 vCPUs (Intel Xeon), summing to 7.5 min.", "PBEsol+U search for the lowest filling of the orbitals, 2 runs (10 atoms, 12 k-points, spin-polarised, light settings): 16 to 47 s each on 4 vCPUs (Intel Xeon).", "PBEsol+U relaxation, 2 runs (10 atoms, spin-polarised): 22 s (140 k-points, 2 steps) and 54 s (70 k-points, 8 steps) on 16 vCPUs (Intel Xeon).", "PBEsol+U single point with band energies, 3 runs (10 atoms, 140 k-points, spin-polarised): from 24 s (bands at 31 k-points) to 27 s (bands at 52 k-points) on 16 vCPUs, summing to 78 s.", "PBEsol+U DFPT Γ-point phonons, permittivity and Born charges with their ground state (10 atoms, 140 k-points, 540-point k-mesh for the density and further k-points of its own for the field's response, spin-polarised): 14 min on 32 vCPUs (Intel Xeon).", "Together these used 10 vCPU-hours."]}}